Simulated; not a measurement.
{"formula": "LaCu12Be", "space_group": "Fm-3c", "property": "relaxed structure and formation energy", "method": {"name": "r²SCAN", "program": "dft", "known_error": "On alloys and other crystals with few anions or none in our tests, it missed measured formation enthalpies by 0.05 eV per atom and volumes by 1.5% on average. Its competing phases and elements may have used any of our builds. Put on one zero, their energies agreed within 0.13 meV per atom in nine of ten, but about one magnetic run in fifty ended in another state."}, "notes": ["A learned potential took the relaxation's first steps, and DFT finished it. No distortion of lower symmetry was looked for, except any that an order of spins or orbitals brings, so the crystal may be unstable against one.", "The hull is built from a list of measured and predicted phases of these elements, in the same method. Most of those were relaxed by a learned potential and then loosely by DFT, which in a few left the potential's cell as it was.", "In our tests the cohesive energies of 22 transition metals missed by 0.4 eV per atom on average, and a compound carries its elements' errors in proportion.", "The states at the Fermi level are averaged over about 0.1 eV.", "The formation energy is relative to double hcp La, fcc Cu and hcp Be.", "Our list of phases has no other structure of this formula, so none was compared."], "structure": {"cell": {"a": 11.388}, "sites": [["La", "8a", 0.25, 0.25, 0.25], ["Cu", "96i", 0, 0.1145, 0.177], ["Be", "8b", 0, 0, 0]], "relaxed_in": "r²SCAN", "before_relaxation": {"source": "a calculated one from the Materials Project", "space_group": "Fm-3c", "cell": {"a": 11.447}, "sites": [["La", "8a", 0.25, 0.25, 0.25], ["Cu", "96i", 0, 0.1152, 0.1765], ["Be", "8b", 0, 0, 0]]}}, "values": {"formation_energy_eV_per_atom": -0.102, "energy_above_hull_meV_per_atom": 0, "cohesive_energy_eV_per_atom": 3.99, "band_gap_eV": 0.0, "states_at_fermi_level_per_eV_per_atom": 0.36, "unenhanced_sommerfeld_coefficient_mJ_per_K2_per_mol_of_atoms": 0.84, "density_g_per_cm3": 8.19, "volume_Å3_per_atom": 13.19, "magnetic_order": "none", "dimensions_of_bonding": 3, "is_polar": false, "nearest_neighbours_Å": {"Cu–Be": 2.4, "La–Cu": 3.34}, "neighbours": {"La": "24 Cu at 3.34 Å", "Cu": "1 Be at 2.40 Å, 9 Cu (4 at 2.48, 4 at 2.50 and 1 at 2.61 Å) and 2 La at 3.34 Å", "Be": "12 Cu at 2.40 Å [icosahedron]"}, "lowest_mixture_of_other_formulas": [{"formula": "LaCu13", "space_group": "Fm-3c", "share_of_atoms": 0.812, "formation_energy_eV_per_atom": -0.077, "structure_is_from": "the Materials Project"}, {"formula": "CuBe2", "space_group": "Fd-3m", "share_of_atoms": 0.107, "formation_energy_eV_per_atom": -0.149, "structure_is_from": "the Materials Project"}, {"formula": "LaCu5", "space_group": "P6/mmm", "share_of_atoms": 0.08, "formation_energy_eV_per_atom": -0.137, "structure_is_from": "the Materials Project"}], "energy_above_that_mixture_meV_per_atom": -13}, "notes_on_the_results": {"notes": ["The relaxed crystal is itself among the listed phases, one from the Materials Project, and the Materials Project or the COD lists a sample in its space group.", "No lower state came from starting with parallel spins."]}, "run_times": {"relaxation_and_ground_state": ["r²SCAN single point, 3 runs (28 atoms): from 21 s (5×5×5 k-mesh, light settings) to 34 s (6×6×6 k-mesh) on 4 vCPUs (Intel Xeon), summing to 79 s.", "r²SCAN single point, 2 runs (28 atoms, 5×5×5 k-mesh, spin-polarised, light settings): 15 to 19 s each on 16 vCPUs (Intel Xeon).", "r²SCAN relaxation (28 atoms, 5×5×5 k-mesh, 8 steps): 27 s on 16 vCPUs (Intel Xeon).", "r²SCAN single point with band energies (28 atoms, 5×5×5 k-mesh, bands at 29 k-points): 19 s on 16 vCPUs (Intel Xeon).", "Together these used 27 vCPU-minutes."]}}